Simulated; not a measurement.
{"formula": "NaFe2Br6", "space_group": "C2", "property": "electric field gradients and quadrupole couplings", "method": {"name": "r²SCAN+U+rVV10 (U = 2.5 eV on Fe)", "program": "dft", "known_error": "In our tests on 74 crystals, none a known magnet or with a U, 83 quadrupole couplings lay typically 10% from the measured ones, but small ones can be far off, and in four salts with nearly degenerate d orbitals Fe's Mössbauer splittings were mostly 1.6 to 3 times too large."}, "notes": ["The gradients are for atoms at rest. Vzz is the tensor's principal value of largest size. A coupling is the size of eQVzz/h, for the isotope's tabulated quadrupole moment Q (Stone, IAEA, INDC(NDS)-0833, 2021). A site's number counts its element's sites in the structure's order.", "The gradients are those of the magnetic state, whose order, uneven filling of the orbitals or slight distortion can give a site a gradient or an asymmetry that the structure's symmetry forbids. Where it makes a site's atoms differ, the largest is given. An NQR line leaves out the hyperfine field of that order, which would split it.", "The remaining notes are on the crystal's structure and ground state.", "In our tests on five chlorides and bromides, the gap in r²SCAN with a U was up to 1.5 eV too narrow.", "r²SCAN+U+rVV10 can choose the wrong magnetic order, or give one to a crystal that really has none.", "With a U, an order of the d orbitals can distort a crystal far more than it really does."], "caution": "Some of these results are doubtful; see the notes after them.", "values": {"sites": {"Na1": {"Vzz_1e21_V_per_m2": 0.51, "asymmetry": 0.31, "isotope": "23Na", "quadrupole_coupling_size_MHz": 1.28, "highest_NQR_line_MHz": 0.649}, "Na2": {"Vzz_1e21_V_per_m2": -0.61, "asymmetry": 0.13, "isotope": "23Na", "quadrupole_coupling_size_MHz": 1.52, "highest_NQR_line_MHz": 0.764}, "Fe1": {"Vzz_1e21_V_per_m2": -2.14, "asymmetry": 0.48}, "Fe2": {"Vzz_1e21_V_per_m2": 14.6, "asymmetry": 0.34}, "Br1": {"Vzz_1e21_V_per_m2": 18.4, "asymmetry": 0.26, "Vzz_axis": "towards a neighbouring Fe", "isotope": "79Br", "quadrupole_coupling_size_MHz": 137, "highest_NQR_line_MHz": 69.5}, "Br2": {"Vzz_1e21_V_per_m2": 20.2, "asymmetry": 0.19, "Vzz_axis": "towards a neighbouring Fe", "isotope": "79Br", "quadrupole_coupling_size_MHz": 151, "highest_NQR_line_MHz": 75.8}, "Br3": {"Vzz_1e21_V_per_m2": 22.6, "asymmetry": 0.16, "Vzz_axis": "towards a neighbouring Fe", "isotope": "79Br", "quadrupole_coupling_size_MHz": 168, "highest_NQR_line_MHz": 84.6}, "Br4": {"Vzz_1e21_V_per_m2": 22.1, "asymmetry": 0.17, "Vzz_axis": "towards a neighbouring Fe", "isotope": "79Br", "quadrupole_coupling_size_MHz": 165, "highest_NQR_line_MHz": 83.0}, "Br5": {"Vzz_1e21_V_per_m2": 21.1, "asymmetry": 0.98, "isotope": "79Br", "quadrupole_coupling_size_MHz": 157, "highest_NQR_line_MHz": 90.4}, "Br6": {"Vzz_1e21_V_per_m2": 19.7, "asymmetry": 0.93, "Vzz_axis": "at 18° to its shortest bond (to Fe)", "isotope": "79Br", "quadrupole_coupling_size_MHz": 147, "highest_NQR_line_MHz": 83.3}}}, "structure": {"cell": {"a": 13.378, "b": 12.155, "c": 6.843, "beta": 100.6}, "sites": [["Na", "2a", 0, 0, 0], ["Na", "2b", 0, 0.2078, 0.5], ["Fe", "4c", 0.1933, 0.5204, 0.5455], ["Fe", "4c", 0.2006, 0.6942, 0.0382], ["Br", "4c", 0.1167, 0.1878, 0.8894], ["Br", "4c", 0.1176, 0.8401, 0.8451], ["Br", "4c", 0.1279, 0.0175, 0.3981], ["Br", "4c", 0.1308, 0.368, 0.3569], ["Br", "4c", 0.1314, 0.681, 0.3617], ["Br", "4c", 0.1338, 0.5182, 0.8539]], "relaxed_in": "r²SCAN+U+rVV10 (U = 2.5 eV on Fe)", "starting_structure": "a calculated one from the Alexandria database"}, "ground_state": {"method": "r²SCAN+U+rVV10", "program": "dft", "energy_above_hull_meV_per_atom": 69, "magnetic_order": "antiferromagnetic", "kind_of_order_is_decided_in_this_method": false}, "notes_on_the_results": {"notes": ["By Löwdin's projections, Br3's p orbital along the axis of Vzz holds 1.72 electrons, and the two across it 1.90 each on average; Br4's p orbital along the axis of Vzz holds 1.71 electrons, and the two across it 1.89 each on average; Br5's p orbital along the axis of Vzz holds 1.72 electrons, and the two across it 1.88 each on average. These counts move charge from anions to cations, so they compare only between sites with like neighbours, and to about 0.03 electron. In our tests an imbalance of under 0.2 electron followed the gradient poorly.", "Where the asymmetry is near 1, Vzz's sign and axis say little.", "The remaining notes are on the crystal's structure and ground state.", "The crystal's relaxation began in space group C2/c with 18 atoms in the primitive cell, and didn't keep that symmetry.", "The magnetic order is undecided, since the lowest states are too close to rank with confidence.", "The gap depends on the order: in r²SCAN+U+rVV10 and on the same k-points, another state, with a net moment of 1.0 μB per formula unit, has a gap that is 0.07 eV narrower.", "The electrons with a U may settle in several states, and this is the lowest that a search found in this cell."]}, "run_times": {"this_property": ["r²SCAN+U+rVV10 single point with electric field gradients (18 atoms, 75 k-points, spin-polarised): 3.5 min on 16 vCPUs (Intel Xeon).", "r²SCAN+U+rVV10 single point (18 atoms, 75 k-points, spin-polarised): 2.9 min on 16 vCPUs (Intel Xeon).", "Together these used 1.7 vCPU-hours."]}}